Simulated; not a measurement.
{"material": "amorphous Si₇₈Mg₂₂ oxynitride with 44% N", "family": "silicate glasses and oxynitrides", "design": {"base": "Si", "second": "Mg", "second_percent": 22, "third": null, "third_percent": 0, "fourth": null, "fourth_percent": 0, "nitrogen": 44}, "nominal_atomic_percent": {"Mg": 8.95, "N": 26.11, "O": 33.23, "Si": 31.72}, "method": "One cell of this glass, which learned potentials quenched from the melt and DFT then relaxed. One cell's values scatter about the glass's. Springs kept the hot anions from pairing. So fast a quench leaves more disorder than a real glass has, and the composition may really crystallise or unmix. VASP then calculated the cells in r²SCAN+rVV10 at one k-point, without spin. A cell counts as relaxed if no force is over 0.15 eV/Å. A learned potential proposes how the ions follow a strain or a field, and directions in which it slides are pinned. That can leave one cell's modulus a fifth too high. The moduli are Voigt's averages, an upper bound. Neighbours are counted within 1.32 times the cation's usual distance to its three nearest anions, and their means are over the cations. The mean bond length averages each kind of bond's median. The formation energy is from the elements' crystals and molecules, whose runs had their own cutoff and k-meshes, with no correction. The electrons' responses are plain r²SCAN's. The spectrum is of independent electrons on a finer mesh, with the empty bands raised by HSE06's shift. Tauc's line is fitted where α is 30,000 to 200,000 per cm, and no gap is given where it ends well below the cells' lowest transitions. The index is at 633 nm, from ε∞ in a finite field, with that spectrum's dispersion.", "check_against_measurements": {"summary": "Against measurements on dense films and bulk glasses of oxides and oxynitrides, this method's mean error, and its root-mean-square error in a change, were: density 1% low and 5% (45 cases); Young's modulus 18% low and 21% (29 cases); index 1% high and 3% (34 cases); dielectric constant κ 3% low and 37% (76 cases); Tauc gap 13% low and 23% (31 cases, and 1 with no value). Over amorphous materials of all sorts, they were 1% high and 2% for 50 bond lengths, and 1% high and 13% for 53 coordination numbers. No formation energy or thermal conductivity was compared.", "properties": {"density": {"bar": "met", "least_change_taken_as_resolved": "12%"}, "Young's modulus": {"bar": "missed, with an error in a change of 21% (23% among films), against a bar of 11% and 64% for predicting no change", "least_change_taken_as_resolved": "26%"}, "refractive index": {"bar": "missed, with an error in a change of 4.1% among films, against a bar of 3.5% and 19% for predicting no change", "least_change_taken_as_resolved": "7%"}, "dielectric constant κ": {"bar": "missed, with an error in a change of 37% (45% among films), against a bar of 15% and 90% for predicting no change", "least_change_taken_as_resolved": "45%"}, "Tauc gap": {"bar": "missed, with an error in a change of 23%, against a bar of 9% and 39% for predicting no change", "least_change_taken_as_resolved": "26%"}, "mean bond length": {"bar": "missed, with an error in a change of 2.7% among films, against a bar of 2% and 22% for predicting no change", "least_change_taken_as_resolved": "4%"}, "mean coordination number": {"bar": "missed, with an error in a change of 13% (15% among films), against a bar of 10% and 69% for predicting no change", "least_change_taken_as_resolved": "17%"}}}, "atoms_in_the_cell": {"Mg": 9, "N": 26, "O": 34, "Si": 32}, "density_g_per_cm3": 2.894, "youngs_modulus_gpa": 155.155, "mean_coordination": 4.098, "mean_bond_length_angstrom": 1.77, "formation_energy_ev_per_atom": -2.09, "static_dielectric_constant": 8.079, "refractive_index": 1.784, "tauc_gap_ev": 5.263, "bulk_modulus_gpa": 110.085, "shear_modulus_gpa": 61.321, "electronic_dielectric_constant": 3.115, "hse06_gap_between_levels_at_gamma_ev": 4.019, "failures": [], "structure_from_the_learned_potential": {"cubic_cell_side_angstrom": 10.521, "positions_angstrom": {"Mg": [[5.995, 8.66, 7.703], [5.781, 3.037, 10.379], [8.724, 9.49, 7.667], [4.572, 0.679, 7.976], [8.421, 3.587, 5.229], [0.031, 3.001, 2.068], [10.298, 6.478, 9.434], [4.488, 5.353, 1.917], [3.11, 7.99, 2.445]], "N": [[10.208, 1.082, 2.689], [5.918, 10.127, 5.933], [6.086, 6.699, 7.725], [1.429, 4.288, 2.644], [2.058, 4.024, 5.647], [6.102, 6.613, 0.028], [10.115, 4.637, 4.65], [8.397, 0.377, 0.74], [9.939, 7.409, 5.559], [8.713, 7.736, 0.543], [0.697, 9.798, 4.697], [0.92, 5.109, 10.417], [5.188, 7.345, 2.579], [4.018, 7.971, 4.893], [1.902, 8.672, 9.884], [5.674, 4.263, 6.222], [4.483, 5.228, 3.935], [5.113, 4.353, 8.981], [10.199, 8.26, 8.275], [8.173, 5.272, 6.35], [8.174, 5.682, 1.969], [10.146, 2.748, 10.122], [0.339, 5.843, 7.276], [1.728, 3.598, 8.115], [0.203, 10.453, 10.09], [8.597, 9.703, 5.664]], "O": [[4.431, 10.404, 3.62], [0.301, 6.712, 1.972], [6.042, 4.118, 1.484], [1.474, 1.515, 6.014], [7.431, 9.228, 9.123], [2.287, 2.786, 0.162], [4.331, 9.323, 8.556], [6.429, 6.777, 5.084], [6.21, 2.076, 7.892], [1.824, 8.143, 6.51], [4.215, 1.984, 1.828], [8.683, 3.334, 7.912], [8.744, 0.868, 8.484], [3.262, 10.29, 5.992], [6.546, 9.175, 1.13], [4.533, 1.596, 9.806], [3.863, 2.393, 7.141], [4.569, 2.468, 4.327], [1.197, 10.308, 7.612], [8.558, 5.303, 9.768], [3.829, 6.801, 9.263], [2.257, 1.169, 3.392], [7.615, 2.764, 10.117], [1.859, 6.349, 4.499], [9.166, 8.333, 3.22], [1.364, 9.427, 2.142], [2.818, 6.313, 1.513], [8.411, 2.828, 2.21], [7.527, 0.653, 3.581], [4.136, 8.567, 0.6], [3.055, 6.036, 6.88], [6.884, 3.862, 3.934], [7.873, 1.708, 6.011], [2.709, 0.311, 0.65]], "Si": [[1.625, 10.406, 6.041], [1.399, 5.534, 1.487], [2.271, 2.723, 6.682], [0.953, 0.175, 3.256], [5.282, 6.041, 9.033], [5.153, 3.436, 7.587], [6.632, 5.806, 6.42], [3.553, 8.345, 9.599], [1.211, 3.592, 9.759], [3.872, 1.405, 3.313], [1.473, 9.855, 0.555], [7.738, 6.273, 0.372], [7.379, 4.157, 2.381], [7.388, 0.213, 5.203], [7.828, 1.991, 7.645], [8.755, 3.668, 9.525], [9.282, 7.125, 2.12], [2.769, 7.078, 5.646], [5.134, 6.779, 4.125], [0.754, 9.398, 8.851], [9.673, 8.831, 4.728], [1.26, 4.743, 4.268], [1.789, 4.984, 7.073], [3.434, 1.692, 0.419], [9.458, 1.096, 10.056], [0.36, 7.508, 6.929], [4.501, 9.671, 5.105], [5.273, 3.945, 4.592], [5.556, 7.909, 1.108], [7.842, 9.298, 0.188], [8.556, 1.093, 2.357], [9.634, 5.736, 5.825]]}}, "structure_relaxed_by_dft": {"cubic_cell_side_angstrom": 10.514, "positions_angstrom": {"Mg": [[5.981, 8.649, 7.695], [5.792, 3.027, 10.369], [8.698, 9.481, 7.664], [4.598, 0.677, 7.971], [8.43, 3.565, 5.192], [0.021, 3.011, 2.082], [10.276, 6.483, 9.433], [4.467, 5.346, 1.918], [3.089, 7.991, 2.437]], "N": [[10.208, 1.082, 2.675], [5.912, 10.143, 5.944], [6.098, 6.688, 7.723], [1.447, 4.288, 2.626], [2.063, 4.026, 5.643], [6.092, 6.623, 0.028], [10.127, 4.628, 4.635], [8.377, 0.382, 0.741], [9.919, 7.396, 5.553], [8.705, 7.733, 0.535], [0.689, 9.791, 4.699], [0.92, 5.114, 10.393], [5.147, 7.354, 2.586], [4.027, 7.967, 4.918], [1.893, 8.669, 9.88], [5.664, 4.256, 6.221], [4.479, 5.214, 3.929], [5.105, 4.346, 8.984], [10.176, 8.254, 8.273], [8.164, 5.237, 6.321], [8.165, 5.687, 1.971], [10.157, 2.749, 10.122], [0.332, 5.834, 7.27], [1.726, 3.588, 8.103], [0.181, 10.442, 10.093], [8.588, 9.694, 5.661]], "O": [[4.44, 10.385, 3.619], [0.301, 6.711, 1.962], [6.042, 4.121, 1.472], [1.477, 1.51, 6.009], [7.411, 9.225, 9.121], [2.322, 2.809, 0.159], [4.319, 9.319, 8.538], [6.428, 6.756, 5.069], [6.218, 2.08, 7.888], [1.805, 8.148, 6.506], [4.226, 1.97, 1.83], [8.7, 3.339, 7.911], [8.74, 0.866, 8.473], [3.258, 10.276, 5.991], [6.547, 9.166, 1.159], [4.551, 1.575, 9.801], [3.864, 2.38, 7.139], [4.567, 2.453, 4.338], [1.195, 10.312, 7.621], [8.542, 5.295, 9.764], [3.828, 6.803, 9.25], [2.264, 1.163, 3.397], [7.629, 2.742, 10.116], [1.869, 6.353, 4.49], [9.163, 8.344, 3.203], [1.381, 9.414, 2.152], [2.816, 6.318, 1.497], [8.417, 2.835, 2.211], [7.521, 0.663, 3.58], [4.13, 8.577, 0.597], [3.046, 6.04, 6.882], [6.875, 3.843, 3.927], [7.877, 1.717, 6.001], [2.683, 0.328, 0.647]], "Si": [[1.621, 10.389, 6.046], [1.399, 5.535, 1.468], [2.273, 2.721, 6.673], [0.953, 0.177, 3.262], [5.277, 6.034, 9.028], [5.149, 3.431, 7.587], [6.631, 5.79, 6.415], [3.543, 8.347, 9.591], [1.225, 3.593, 9.752], [3.878, 1.392, 3.316], [1.456, 9.85, 0.559], [7.723, 6.273, 0.371], [7.376, 4.158, 2.378], [7.385, 0.22, 5.2], [7.838, 2.0, 7.637], [8.767, 3.662, 9.527], [9.273, 7.127, 2.111], [2.766, 7.084, 5.648], [5.123, 6.766, 4.123], [0.738, 9.393, 8.851], [9.658, 8.82, 4.722], [1.28, 4.741, 4.252], [1.786, 4.981, 7.074], [3.443, 1.687, 0.418], [9.44, 1.107, 10.057], [0.342, 7.502, 6.927], [4.504, 9.662, 5.113], [5.268, 3.933, 4.593], [5.542, 7.911, 1.119], [7.828, 9.297, 0.195], [8.553, 1.092, 2.353], [9.624, 5.719, 5.814]]}}, "run_times": ["melt and quench on the learned potential PET-MAD-S 1.6 (with VASP's single points, to correct its pressure), 6 runs (98 to 101 atoms): 5,569 to 7,616 s each on 4 vCPUs (AMD EPYC).", "r²SCAN+rVV10 relaxation in VASP, 6 runs (98 to 101 atoms): 191 to 432 s each on 16 vCPUs (AMD EPYC, Intel Xeon).", "r²SCAN response to a field in VASP, 4 runs (98 to 101 atoms): 407 to 1,192 s each on 16 vCPUs (AMD EPYC, Intel Xeon).", "r²SCAN+rVV10 force constants in VASP, 4 runs (98 to 101 atoms): 430 to 804 s each on 16 vCPUs (AMD EPYC, Intel Xeon).", "r²SCAN+rVV10 elastic constants in VASP, 6 runs (98 to 101 atoms): 643 to 4,862 s each on 16 vCPUs (AMD EPYC, Intel Xeon).", "HSE06 levels in VASP, 4 runs (98 to 101 atoms): 82 to 197 s each on 16 vCPUs (AMD EPYC).", "r²SCAN optical spectrum in VASP, 4 runs (98 to 101 atoms): 318 to 727 s each on 16 vCPUs (AMD EPYC)."]}